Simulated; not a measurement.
{"formula": "Ag3Au4Al2", "space_group": "C2/m", "property": "relaxed structure and formation energy", "method": {"name": "r²SCAN", "program": "dft", "known_error": "On alloys and other crystals with few anions or none in our tests, it missed measured formation enthalpies by 0.05 eV per atom and volumes by 1.5% on average. Its competing phases and elements may have used any of our builds. Put on one zero, their energies agreed within 0.13 meV per atom in nine of ten, but about one magnetic run in fifty ended in another state."}, "notes": ["The values with spin–orbit coupling rest on a further run, with no atom moved. All the others leave it out.", "The hull is built from a list of measured and predicted phases of these elements, in the same method. Most of those were relaxed by a learned potential and then loosely by DFT, which in a few left the potential's cell as it was.", "In our tests the cohesive energies of 22 transition metals missed by 0.4 eV per atom on average, and a compound carries its elements' errors in proportion.", "The states at the Fermi level are averaged over about 0.1 eV.", "A label such as Ag1 counts that element's sites, in the structure's order.", "The formation energy is relative to fcc Ag, fcc Au and fcc Al.", "Our list of phases has no other structure of this formula, so none was compared."], "values": {"formation_energy_eV_per_atom": -0.177, "energy_above_hull_meV_per_atom": 52, "cohesive_energy_eV_per_atom": 3.45, "band_gap_eV": 0.0, "states_at_fermi_level_per_eV_per_atom": 0.25, "unenhanced_sommerfeld_coefficient_mJ_per_K2_per_mol_of_atoms": 0.59, "density_g_per_cm3": 12.8, "volume_Å3_per_atom": 16.8, "magnetic_order": "none", "formation_energy_with_spin_orbit_eV_per_atom": -0.186, "band_gap_with_spin_orbit_eV": 0.0, "states_at_fermi_level_with_spin_orbit_per_eV_per_atom": 0.25, "dimensions_of_bonding": 3, "is_polar": false, "nearest_neighbours_Å": {"Ag–Ag": 2.63, "Au–Al": 2.64, "Ag–Au": 2.81}, "neighbours": {"Ag1": "8 Au (2 at 2.81, 4 at 2.88 and 2 at 2.89 Å) and 6 Al (4 at 3.07 and 2 at 3.09 Å)", "Ag2": "3 Ag at 2.63 Å, 1 Al at 2.80 Å and 7 Au at 2.89 to 3.09 Å", "Au1": "7 Ag at 2.81 to 3.09 Å, 3 Al (2 at 2.85 and 1 at 2.89 Å) and 4 Au (1 at 2.93 and 3 at 3.05 Å)", "Au2": "4 Al (3 at 2.64 and 1 at 2.86 Å), 4 Ag (2 at 2.88 and 2 at 2.89 Å) and 3 Au at 3.05 Å", "Al": "7 Au at 2.64 to 2.89 Å and 4 Ag (1 at 2.80, 2 at 3.07 and 1 at 3.09 Å)"}, "lowest_mixture_of_other_formulas": [{"formula": "Au7Al4", "space_group": "P2_1/m", "share_of_atoms": 0.489, "formation_energy_eV_per_atom": -0.349, "structure_is_from": "our own calculations"}, {"formula": "Ag3Au", "space_group": "Pm-3m", "share_of_atoms": 0.444, "formation_energy_eV_per_atom": -0.059, "structure_is_from": "the Materials Project"}, {"formula": "AuAl2", "space_group": "Fm-3m", "share_of_atoms": 0.067, "formation_energy_eV_per_atom": -0.483, "structure_is_from": "the Materials Project"}], "energy_above_that_mixture_meV_per_atom": 52}, "structure": {"cell": {"a": 7.861, "b": 4.506, "c": 8.541, "beta": 90.05}, "sites": [["Ag", "2a", 0, 0, 0], ["Ag", "4i", 0.3338, 0, 0.4821], ["Au", "4i", 0.001, 0, 0.3285], ["Au", "4i", 0.3328, 0, 0.1441], ["Al", "4i", 0.3347, 0, 0.8097]], "relaxed_in": "r²SCAN", "before_relaxation": {"source": "a calculated one from the Alexandria database", "space_group": "C2/m", "cell": {"a": 8.217, "b": 4.378, "c": 8.673, "beta": 94.2}, "sites": [["Ag", "2a", 0, 0, 0], ["Ag", "4i", 0.3363, 0, 0.4637], ["Au", "4i", 0.0045, 0, 0.3271], ["Au", "4i", 0.33, 0, 0.1278], ["Al", "4i", 0.3369, 0, 0.7933]]}}, "notes_on_the_results": {"notes": ["DFT reaches this structure both by itself and after a learned potential has taken the relaxation's first steps. No distortion of lower symmetry was looked for, except any that an order of spins or orbitals brings, so the crystal may be unstable against one.", "The crystal's structure is within 0.1 Å of space group P-3m1.", "No lower state came from starting with parallel spins."]}, "run_times": {"relaxation_and_ground_state": ["The learned potential PET-MAD, first guess at the structure, which DFT may not use (9 atoms): 17 s on 4 vCPUs (AMD EPYC).", "r²SCAN single point, 3 runs (9 atoms): from 21 s (243 k-points, light settings) to 25 s (72 k-points, spin-polarised) on 4 vCPUs (Intel Xeon), summing to 68 s.", "r²SCAN single point, 2 runs (9 atoms, 243 k-points, spin-polarised, light settings): 9 to 15 s each on 16 vCPUs (Intel Xeon).", "r²SCAN relaxation, 2 runs (9 atoms): 21 s (288 k-points, 8 steps) and 31 s (576 k-points, 4 steps) on 16 vCPUs (Intel Xeon).", "r²SCAN relaxation, 2 runs (9 atoms, 96 k-points): 12 s (2 steps) and 31 s (5 steps) on 4 vCPUs (Intel Xeon).", "r²SCAN single point with band energies (9 atoms, 324 k-points, bands at 396 k-points): 21 s on 16 vCPUs (Intel Xeon).", "r²SCAN single point with density of states (9 atoms, 144 k-points, 1,152-point k-mesh for the density of states): 13 s on 16 vCPUs (Intel Xeon).", "r²SCAN+SOC single point with density of states (9 atoms, 144 k-points, 1,152-point k-mesh for the density of states): 44 s on 16 vCPUs (Intel Xeon).", "Together these used 50 vCPU-minutes."]}}